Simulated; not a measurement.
{"formula": "BaRuN3", "space_group": "Cmcm", "property": "optical response and colour of a metal", "method": {"name": "r²SCAN", "program": "dft", "known_error": "In our tests on 21 metals, its reflectance near 633 nm missed the measured one by 4 percentage points in the median, but by 19 to 28 in copper, TiN and AuAl₂, and in an earlier test by 38 in VN."}, "notes": ["The spectrum is that of independent particles, without local fields or spin–orbit coupling. The free electrons' damping isn't calculated, but taken as 0.1 eV. The transitions between bands are smeared by 0.1 eV, and their lifetimes, which would smooth peaks and dips, are left out.", "A reflectance is a flat surface's at normal incidence, and the colour is that of its mirror reflection in daylight. They and ε are means over polarisations. The film is free-standing and has that mean ε, and the sunlight is AM1.5G. The sphere is far smaller than the wavelength, and a value for a range is a mean over photon energy.", "The lowest plasmon is taken as the first energy at which ε₁ rises through zero with an ε₂ under 2, or under 5 if that zero is sharp."], "values": {"unscreened_plasma_energy_of_free_electrons_eV": 3.11, "least_unscreened_plasma_energy_over_polarisations_eV": 1.02, "polarisation_of_plasmon_and_onset": "along c", "lowest_plasmon_eV": null, "interband_onset_eV": null, "reflectance_percent": {"450 nm": 44, "550 nm": 51, "633 nm": 55, "650 nm": 55}, "permittivity_at_633_nm": {"ε1": -2.7, "ε2": 14}, "interband_ε2": {"0.5 eV": 17, "0.75 eV": 6.0, "1 eV": 9.2, "1.25 eV": 20, "1.5 eV": 25, "2 eV": 13, "3 eV": 9.6, "5 eV": 4.5}, "plasmonic_quality_−ε1/ε2_at_633_nm": 0.19, "colour_CIELAB": {"L*": 77, "a*": 1, "b*": 7, "C*": 7}, "sunlight_absorbed_by_an_opaque_piece_percent": 49, "daylight_through_a_10_nm_film_percent": 38, "width_of_hyperbolic_range_eV": 0.5, "absorption_of_a_small_sphere_in_water_um2_per_um3": {"400 to 700 nm": 24, "700 to 1350 nm": 4.7}, "mean_interband_ε2_from_800_to_2500_nm": 14}, "structure": {"cell": {"a": 4.157, "b": 13.226, "c": 5.821}, "sites": [["Ba", "4c", 0, 0.3702, 0.25], ["Ru", "4c", 0, 0.0871, 0.25], ["N", "4a", 0, 0, 0], ["N", "8g", 0.1493, 0.6881, 0.25]], "relaxed_in": "r²SCAN", "starting_structure": "a calculated one from the Alexandria database"}, "ground_state": {"method": "r²SCAN", "program": "dft", "energy_above_hull_meV_per_atom": 61, "magnetic_order": "none"}, "notes_on_the_results": {"notes": ["The free electrons' plasma energy is 3.11 eV (3.7 along a, 1.0 along b and 3.8 along c). The plasmon is given for light polarised along c, where the crystal conducts best. That polarisation's ε₁ first rises through zero at 0.75 eV, but with an ε₂ of 8.3 that is too damped to count as a plasmon. That polarisation has no plasmon up to 22 eV.", "Up to 8 eV, the mean ε₂ of the transitions between bands has a local peak of 25 at 1.4 eV. For light polarised along c, the ε₂ of the transitions between bands is already over 1 at 0.3 eV, the lowest energy that is looked at, so no onset is given.", "At 633 nm, by axis, ε is −11 + 16i along a, 7.2 + 14i along b and −4.5 + 13i along c. Depending on the polarisation, it reflects 66% along a, 43% along b and 55% along c, a contrast of 23 points.", "The absorption of a small sphere of it in water has no strong, clear peak between 0.5 and 5 eV, but rises to 68 μm² per μm³ by 5 eV. The sphere's plasmon needs ε₁ near −3.5 and a small ε₂.", "From 0.37 eV to 0.87 eV the crystal is hyperbolic: ε₁ is negative for one polarisation and positive for another, and in both larger in size than ε₂. The loss matters least at 0.51 eV, where ε is −56 + 50i along a, 11 + 4.8i along b and −33 + 15i along c. Its lower end is set by the positive ε₁, and just beyond it ε is 8.4 + 8.6i along b. Its upper end is set by the negative ε₁, and just beyond it ε is −8.2 + 8.9i along a."]}, "run_times": {"this_property": ["r²SCAN single point with independent-particle optics (10 atoms, 384 k-points, 111 bands, k·p interpolation between the k-points): 1.7 min on 4 vCPUs (Intel Xeon)."]}}